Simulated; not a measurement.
{"step": "CH3C(CH2)CH3* → CH3C(CH2)CH2* + H*", "face": "Ru(10-11)", "about": "Part of a network of reactions for the thermal atomic layer deposition of Ru on itself. The slab was cut from the crystal at rev-vdW-DF2's lattice (a = 2.711, c = 4.276 Å), and is 6.5 Å thick, with its lowest 50% of atoms held. In rev-vdW-DF2 its surface energy is 10% above that of the lowest face that was tried, (0001). In rev-vdW-DF2's tests of this slab with Cl, CO and an adatom, a finer k-mesh than the energies' moved an energy of adsorption by up to 0.02 eV (1.0%), a wider cell (where the site was the same) by 0.008 eV (0.4%), and more held layers by 0.09 eV (4.8%), where the percentages are of those energies' mean size.", "method": "Plane-wave PAW DFT in our DFT code. rev-vdW-DF2 made the structures and vibrations, from starts that learned potentials proposed, and r²SCAN+rVV10, optB88-vdW and RPBE are single points on those structures. optB88-vdW is close kin to rev-vdW-DF2, so their agreement shows little, and RPBE has no dispersion, so it binds large fragments too weakly. A star marks what is adsorbed. Each fragment is alone in its cell on a clean face, where a film that grows is crowded and rough. Energies are electronic, with no zero-point energy unless they say so. The slab is Ru56, with its lowest 28 atoms held, in a cell of 0.93 nm² by 25 Å, with a dipole correction. Its k-mesh is 2×2 shifted for structures and 3×3 for energies, which are extrapolated from a Gaussian smearing of 0.2 eV. Each energy had a search for lower electronic states. rev-vdW-DF2's also tested for a magnet, and the other methods have spin only where it found one. Wavenumbers are with the slab held still, so by the reduced mass the stretch of a bond to one of its atoms is too low, by up to about half where that atom is much the lighter. Reactants and products are each at their lowest found, and apart, from runs that aren't among those timed here. Free molecules and solids were relaxed in rev-vdW-DF2 too, in cells and meshes of their own, and each method has one cutoff for them and the slab. Atoms count as bonded within 1.22 times the sum of their covalent radii plus 0.1 Å, and hollows of different stacking aren't told apart.", "search": "The learned potential PET-MAD began 18 scans and 40 guesses with the bonds half made, and refined the lowest, which it also tried at 24 other places. Another learned potential climbed from 32 copies of the lowest tops. DFT tried 3 of the lowest paths, and a lower one may exist. Moves between sites and conformers are taken to be faster than the step. One calculator jumped between all these structures, which is the likely cause of any warning on its trajectory's energy.", "known_errors": ["Against 15 barriers of small molecules on Ru, Rh, Ir and NiAl, derived from measurements (three are those of functionals that match molecular beams, one of them RPBE), the mean absolute error was 0.41 eV (46% of the mean size) in rev-vdW-DF2, 0.50 (55%) in r²SCAN+rVV10, 0.35 (39%) in optB88-vdW and 0.16 (18%) in RPBE. On average rev-vdW-DF2 put the 7 from the gas 0.56 eV (77%) too low, the 5 splittings on the surface 0.29 eV (31%) too low and the 3 recombinations 0.28 eV (22%) too high. In rev-vdW-DF2, 29 differences between them of over 0.2 eV (0.87 on average) were 58% off, and 86% had the right sign. So rev-vdW-DF2 missed our pass mark (0.2 eV and 25%, with differences under 50% off and 85% right in sign). RPBE met it. Trends between faces are barely tested. No measured case had a halogen, a precursor or a large ligand, or was on Mo or a silicide.", "A random 162 steps were searched again on PET-MAD alone, about three times as hard and from another seed. In rev-vdW-DF2 its top was over 0.1 eV lower (about 14% of a typical barrier) in 24, and that much higher in 11. Only 10 of the lower ones were converged saddles that lead to the products, and those were at most 0.5 eV lower.", "As a test of the program alone, VASP made r²SCAN+rVV10 single points on the same structures for 1099 steps of smaller fragments without spin. Its barriers differed from our DFT code's by a mean 0.004 eV (0.6% of their mean size), and by at most 0.03."], "outcome": "The top is a saddle that was converged on DFT's forces, with a negative curvature along its mode. DFT relaxations from its two sides gave the structures before and after it. Those could stop at 0.05 eV/Å, so either may be a shelf and no true minimum.", "top_above_the_reactants_eV": {"rev-vdW-DF2": 0.2, "r²SCAN+rVV10": 0.19, "optB88-vdW": 0.25, "RPBE": 0.35, "range": "0.16 eV, 65% of their mean size (0.06 eV without RPBE)"}, "top_above_the_free_molecule_eV": {"rev-vdW-DF2": -1.39, "r²SCAN+rVV10": -1.69, "optB88-vdW": -1.23, "RPBE": 0.0, "range": "1.69 eV, 157% of their mean size (0.46 eV without RPBE)", "signs": "too near zero to tell"}, "reaction_energy_eV": {"rev-vdW-DF2": -0.63, "r²SCAN+rVV10": -0.77, "optB88-vdW": -0.46, "RPBE": -0.38, "range": "0.39 eV, 70% of their mean size (0.31 eV without RPBE)", "signs": "agree"}, "rates": {"about": "By transition-state theory, at kT/h over the highest in free energy of the top and the two sides, with no tunnelling, diffusion or count of equivalent paths. Where two fragments meet, a constant is per site, and is to be multiplied by both coverages. The adsorbate's atoms vibrate harmonically on a rigid slab, with imaginary modes and those under 50 cm⁻¹ raised to that, which understates the entropy of what is loosely bound.", "°C": [200, 300, 400], "forward": {"rev-vdW-DF2_zero_point_change_to_the_top_eV": -0.11, "rev-vdW-DF2_prefactor_over_the_top_at_300_°C_per_s": "3.6e+12", "log10_rate_constant_per_s": {"rev-vdW-DF2": [11.6, 11.8, 11.9], "r²SCAN+rVV10": [11.6, 11.8, 12.0], "optB88-vdW": [11.0, 11.3, 11.6], "RPBE": [10.0, 10.5, 10.8], "range": [1.6, 1.3, 1.2], "range_without_RPBE": [0.6, 0.5, 0.4]}}, "backward": {"rev-vdW-DF2_zero_point_change_to_the_top_eV": 0.06, "rev-vdW-DF2_prefactor_over_the_top_at_300_°C_per_s": "8.5e+12", "log10_rate_constant_per_s": {"rev-vdW-DF2": [3.5, 5.2, 6.3], "r²SCAN+rVV10": [2.0, 4.0, 5.3], "optB88-vdW": [4.7, 6.2, 7.2], "RPBE": [4.5, 6.0, 7.1], "range": [2.7, 2.2, 1.9], "range_without_RPBE": [2.7, 2.2, 1.9]}}, "from_the_gas": {"about": "Of an ideal gas that is trapped at every collision, and then either leaves or takes this step, on 15 sites a nm².", "collisions_per_site_and_s_at_10_Pa": [11000.0, 9800.0, 9000.0], "log10_chance_per_collision": {"rev-vdW-DF2": [0.0, 0.0, 0.0], "r²SCAN+rVV10": [0.0, 0.0, 0.0], "optB88-vdW": [0.0, 0.0, 0.0], "RPBE": [-3.7, -3.8, -3.9], "range": [3.7, 3.8, 3.9], "range_without_RPBE": [0.0, 0.0, 0.0]}}}, "in_rev-vdW-DF2": {"apart": {"CH3C(CH2)CH3*": "C to 3 Ru; C to 1 Ru", "CH3C(CH2)CH2*": "C to 3 Ru (×2); H to 1 Ru (×2); C to 1 Ru", "H*": "H to 3 Ru"}, "along_the_path": {"before": {"eV_against_the_top_on_the_structures_mesh": -0.03, "parting_C5–H7_Å": 1.23, "bonded": "C to 2 Ru; C to 1 Ru (×2); H to 1 Ru"}, "top": {"eV_against_the_top_on_the_structures_mesh": 0.0, "parting_C5–H7_Å": 1.45, "bonded": "C to 2 Ru; C to 1 Ru (×2); H to 2 Ru"}, "after": {"eV_against_the_top_on_the_structures_mesh": -0.44, "parting_C5–H7_Å": 2.62, "bonded": "C to 2 Ru; H to 1 Ru; C to 1 Ru (×2); H to 2 Ru"}}, "at_the_top": {"bonds_to_the_slab_Å": {"C1–Ru(s)": [2.19, 2.42], "C4–Ru(s)": [2.2], "C5–Ru(s)": [2.29], "H7–Ru(s)": [1.75, 2.01]}, "own_bonds_Å": {"C1–H2": 1.14, "C1–C4": 1.48, "C4–C5": 1.45, "C4–C9": 1.51}, "bader_charge_e": -0.3, "bader_charges_e": {"C1": -0.24, "C4": -0.07, "C5": -0.1, "C9": 0.02}, "work_function_eV": {"clean": 5.2, "with_it": 4.27}, "d_band_centre_of_the_bonded_atoms_when_clean_eV": -1.38, "largest_move_of_a_slab_atom_Å": 0.18, "wavenumbers_cm-1": "588i 105 109 144 189 222 335 365 386 411 449 531 571 795 901 954 977 1006 1044 1064 1104 1241 1300 1348 1350 1410 1422 1428 1565 2515 2888 2936 2937 2986 3003 3070", "structure_Å": "C1 0.00 0.00 1.74; H2 0.76 0.82 1.97; H3 -0.93 0.34 2.23; C4 0.50 -1.33 2.15; C5 1.91 -1.51 2.38; H6 2.20 -2.39 2.96; H7 2.74 -1.84 1.24; H8 2.51 -0.62 2.61; C9 -0.47 -2.28 2.81; H10 -1.44 -2.30 2.30; H11 -0.08 -3.31 2.85; H12 -0.65 -1.95 3.85; Ru(s) -0.87 -0.29 -0.25; Ru(s) 1.32 1.09 0.04; Ru(s) 1.36 -1.75 0.17; Ru(s) 4.03 -1.69 -0.30"}}, "notes": ["No barrier was sought between the gas and its adsorbed state."], "run_times": ["a search for a fragment's poses with the learned potential PET-MAD (68 atoms): 262 s on 16 vCPUs (AMD EPYC).", "a search for a step's saddles with the learned potential PET-MAD (68 atoms): 621 s on 16 vCPUs (AMD EPYC).", "rev-vdW-DF2 search for a saddle and its ends in our DFT code, with the learned potential PET-MAD choosing the steps (68 atoms): 749 s on 16 vCPUs (Intel Xeon).", "rev-vdW-DF2 relaxation of a slab in our DFT code (56 atoms): 27 s on 16 vCPUs (AMD EPYC).", "rev-vdW-DF2 single point on a slab in our DFT code, with a search for lower electronic states, 3 runs (56 to 68 atoms): 19 to 386 s each on 16 vCPUs (AMD EPYC).", "r²SCAN+rVV10 single point on a slab in our DFT code, with a search for lower electronic states, 2 runs (56 to 68 atoms): 107 to 212 s each on 16 vCPUs (AMD EPYC, Intel Xeon).", "optB88-vdW single point on a slab in our DFT code, with a search for lower electronic states, 2 runs (56 to 68 atoms): 43 to 68 s each on 16 vCPUs (AMD EPYC, Intel Xeon).", "RPBE single point on a slab in our DFT code, with a search for lower electronic states, 2 runs (56 to 68 atoms): 29 to 61 s each on 16 vCPUs (AMD EPYC, Intel Xeon).", "searches for saddles and their ends with a learned potential, and not DFT (68 atoms): 17 s on one shared H100.", "rev-vdW-DF2 force constants of an adsorbate by finite differences in our DFT code, 2 runs (68 atoms): 630 to 1,460 s each on 16 vCPUs (AMD EPYC, Intel Xeon)."]}